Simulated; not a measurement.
{"material": "amorphous Tb₀.₉Ta₀.₁O₁.₃₇N₀.₁₅ on GaN", "family": "amorphous insulators on GaN and silicon carbide", "design": {"channel": "GaN", "host": "Tb", "guest": "Ta", "share": 0.1, "nitrogen": 0.1}, "what": "one periodic stack of amorphous Tb₀.₉Ta₀.₁O₁.₃₇N₀.₁₅ and GaN(0001), with two interfaces", "formula": "Ga120Ta4Tb37H18N127O64", "method": "Quenched from the melt with the learned potential PET-MAD, and partly relaxed in r²SCAN (our DFT code) with the channel's inner planes held. The barriers use this stack's line-up, HSE06 edges for the channel, and dielectric-dependent PBE0 edges for the vibrating glass. The channel is two mirrored halves, whose backs are capped with hydrogen and face each other across a gap.", "check_against_measurements": {"summary": "Barriers for holes were compared with 18 photoemission values from three groups, mostly of simple oxides on GaN. A change of insulator within one group's values was 0.63 eV off, against 1.03 eV for predicting no change, but among the metal oxides alone it was hardly better than predicting no change. Barriers for electrons failed the same check (1.6 eV off, no better than no change), and oxynitrides, the interface's own dipole and the other properties are unchecked.", "properties": {"barrier for holes": {"bar": "missed, with an error in a change of 0.63 eV, where 0.5 was allowed and predicting no change gives 1.03", "least_change_taken_as_resolved": "0.65 eV"}}, "failed": {"barrier for electrons": "an error in a change of 1.63 eV, against a bar of 0.50 and 1.60 for predicting no change"}}, "known_limit": "Against 12 measured cases on GaN and SiC, ten of this method's conduction edges were within about 0.8 eV, as often high as low. MgO's was about 3 eV too low, and that of an oxide of Al and Ti 1.5 eV too high. So a change in the barrier for electrons between insulators was no better than predicting none. Where our DFT code holds a lanthanide's 4f shell in the core, it uses pslibrary's PAW files with an added f projector. That projector was set by agreement with VASP, so a repeat in VASP isn't wholly independent.", "caveats": ["The learned potential treated Tb as Y. DFT has Tb with its 4f shell in the core, so the edges leave out any 4f levels.", "By our own rule, a cell is partly crystallised if its cations' strongest Bragg peak is over half a perfect crystal's. Glassy ones have 0.15 to 0.4 of it, and some lie between.", "The hybrid's gaps of these glasses can miss those of real films by about 2 eV either way. Silica's is 9.9 eV against a measured 8.9 (Afanas'ev and Stesmans, 2000), and MgO's barriers on GaN are 2.3 eV for holes and 0.1 for electrons, against a measured 1.2 and 2.8 (Supardan and colleagues, 2019)."], "quench_ps": 13.8, "partly_crystallised": false, "strongest_bragg_peak_of_the_cations": 0.293, "barriers_ev": {"electrons": 1.267, "holes": 0.254}, "r2scan_gap_at_one_k_point_ev": 1.894, "largest_force_left_ev_angstrom": 0.103, "structure_from_learned_potential": {"lattice_angstrom": [[9.567, 5.524, 0.0], [-9.567, 5.524, 0.0], [0.0, 0.0, 45.799]], "sites_fractional": [["Ga", 0.0188, 0.5052, 0.6114], ["Ga", 0.1647, 0.8308, 0.6117], ["Ga", 0.0101, 0.9983, 0.6135], ["Ga", 0.1658, 0.3531, 0.6115], ["Ga", 0.3201, 0.6514, 0.6131], ["Ga", 0.3356, 0.181, 0.6141], ["Ga", 0.5058, 0.5002, 0.6132], ["Ga", 0.6679, 0.837, 0.6158], ["Ga", 0.4941, 0.0111, 0.6124], ["Ga", 0.6846, 0.3394, 0.6114], ["Ga", 0.8346, 0.6673, 0.6109], ["Ga", 0.8293, 0.1604, 0.6122], ["N", 0.1722, 0.6727, 0.596], ["N", 0.3254, 0.0065, 0.599], ["N", 0.1666, 0.1782, 0.6004], ["N", 0.343, 0.5016, 0.597], ["N", 0.4942, 0.8333, 0.6029], ["N", 0.5106, 0.3362, 0.5993], ["N", 0.6674, 0.6708, 0.5995], ["N", 0.8375, 0.9965, 0.6], ["N", 0.6672, 0.1649, 0.5975], ["N", 0.8488, 0.5084, 0.5979], ["N", 0.0009, 0.833, 0.5974], ["N", 0.9917, 0.3283, 0.5974], ["Ga", 0.1672, 0.6675, 0.5546], ["Ga", 0.3319, 0.0009, 0.5562], ["Ga", 0.1665, 0.168, 0.5567], ["Ga", 0.3351, 0.5003, 0.5552], ["Ga", 0.4991, 0.833, 0.5575], ["Ga", 0.501, 0.3334, 0.5563], ["Ga", 0.6662, 0.6674, 0.5564], ["Ga", 0.834, 0.999, 0.5567], ["Ga", 0.6668, 0.1665, 0.5554], ["Ga", 0.8357, 0.5013, 0.5555], ["Ga", 0.0003, 0.8335, 0.5554], ["Ga", 0.9983, 0.3322, 0.5551], ["N", 0.0, 0.5, 0.5419], ["N", 0.1667, 0.8333, 0.5419], ["N", 0.0, 0.0, 0.5419], ["N", 0.1667, 0.3333, 0.5419], ["N", 0.3333, 0.6667, 0.5419], ["N", 0.3333, 0.1667, 0.5419], ["N", 0.5, 0.5, 0.5419], ["N", 0.6667, 0.8333, 0.5419], ["N", 0.5, 0.0, 0.5419], ["N", 0.6667, 0.3333, 0.5419], ["N", 0.8333, 0.6667, 0.5419], ["N", 0.8333, 0.1667, 0.5419], ["Ga", 0.0, 0.5, 0.4992], ["Ga", 0.1667, 0.8333, 0.4992], ["Ga", 0.0, 0.0, 0.4992], ["Ga", 0.1667, 0.3333, 0.4992], ["Ga", 0.3333, 0.6667, 0.4992], ["Ga", 0.3333, 0.1667, 0.4992], ["Ga", 0.5, 0.5, 0.4992], ["Ga", 0.6667, 0.8333, 0.4992], ["Ga", 0.5, 0.0, 0.4992], ["Ga", 0.6667, 0.3333, 0.4992], ["Ga", 0.8333, 0.6667, 0.4992], ["Ga", 0.8333, 0.1667, 0.4992], ["N", 0.1667, 0.6667, 0.4852], ["N", 0.3333, 1.0, 0.4852], ["N", 0.1667, 0.1667, 0.4852], ["N", 0.3333, 0.5, 0.4852], ["N", 0.5, 0.8333, 0.4852], ["N", 0.5, 0.3333, 0.4852], ["N", 0.6667, 0.6667, 0.4852], ["N", 0.8333, 1.0, 0.4852], ["N", 0.6667, 0.1667, 0.4852], ["N", 0.8333, 0.5, 0.4852], ["N", 0.0, 0.8333, 0.4852], ["N", 1.0, 0.3333, 0.4852], ["Ga", 0.1667, 0.6667, 0.4425], ["Ga", 0.3333, 1.0, 0.4425], ["Ga", 0.1667, 0.1667, 0.4425], ["Ga", 0.3333, 0.5, 0.4425], ["Ga", 0.5, 0.8333, 0.4425], ["Ga", 0.5, 0.3333, 0.4425], ["Ga", 0.6667, 0.6667, 0.4425], ["Ga", 0.8333, 1.0, 0.4425], ["Ga", 0.6667, 0.1667, 0.4425], ["Ga", 0.8333, 0.5, 0.4425], ["Ga", 0.0, 0.8333, 0.4425], ["Ga", 1.0, 0.3333, 0.4425], ["N", 0.0, 0.5, 0.4285], ["N", 0.1667, 0.8333, 0.4285], ["N", 0.0, 0.0, 0.4285], ["N", 0.1667, 0.3333, 0.4285], ["N", 0.3333, 0.6667, 0.4285], ["N", 0.3333, 0.1667, 0.4285], ["N", 0.5, 0.5, 0.4285], ["N", 0.6667, 0.8333, 0.4285], ["N", 0.5, 0.0, 0.4285], ["N", 0.6667, 0.3333, 0.4285], ["N", 0.8333, 0.6667, 0.4285], ["N", 0.8333, 0.1667, 0.4285], ["Ga", 0.0, 0.5, 0.3858], ["Ga", 0.1667, 0.8333, 0.3858], ["Ga", 0.0, 0.0, 0.3858], ["Ga", 0.1667, 0.3333, 0.3858], ["Ga", 0.3333, 0.6667, 0.3858], ["Ga", 0.3333, 0.1667, 0.3858], ["Ga", 0.5, 0.5, 0.3858], ["Ga", 0.6667, 0.8333, 0.3858], ["Ga", 0.5, 0.0, 0.3858], ["Ga", 0.6667, 0.3333, 0.3858], ["Ga", 0.8333, 0.6667, 0.3858], ["Ga", 0.8333, 0.1667, 0.3858], ["N", 0.1667, 0.6667, 0.3718], ["N", 0.3333, 1.0, 0.3718], ["N", 0.1667, 0.1667, 0.3718], ["N", 0.3333, 0.5, 0.3718], ["N", 0.5, 0.8333, 0.3718], ["N", 0.5, 0.3333, 0.3718], ["N", 0.6667, 0.6667, 0.3718], ["N", 0.8333, 1.0, 0.3718], ["N", 0.6667, 0.1667, 0.3718], ["N", 0.8333, 0.5, 0.3718], ["N", 0.0, 0.8333, 0.3718], ["N", 1.0, 0.3333, 0.3718], ["H", 0.3333, 1.0, 0.3495], ["H", 0.1667, 0.1667, 0.3495], ["H", 0.3333, 0.5, 0.3495], ["H", 0.5, 0.8333, 0.3495], ["H", 0.6667, 0.6667, 0.3495], ["H", 0.6667, 0.1667, 0.3495], ["H", 0.8333, 0.5, 0.3495], ["H", 0.0, 0.8333, 0.3495], ["H", 1.0, 0.3333, 0.3495], ["Ga", 0.0023, 0.4996, 0.0008], ["Ga", 0.1688, 0.8357, 0.008], ["Ga", 0.0007, 0.001, 0.9976], ["Ga", 0.1607, 0.3308, 0.9991], ["Ga", 0.3446, 0.6785, 0.9993], ["Ga", 0.3308, 0.1686, 0.9978], ["Ga", 0.5028, 0.4989, 0.9967], ["Ga", 0.6719, 0.8288, 0.001], ["Ga", 0.4916, 0.0009, 0.0019], ["Ga", 0.6689, 0.3286, 0.999], ["Ga", 0.8345, 0.662, 0.9978], ["Ga", 0.821, 0.1521, 0.0003], ["N", 0.1719, 0.6687, 0.0141], ["N", 0.3286, 0.0055, 0.0164], ["N", 0.1655, 0.167, 0.013], ["N", 0.3338, 0.5012, 0.0116], ["N", 0.508, 0.8398, 0.0148], ["N", 0.5005, 0.3317, 0.012], ["N", 0.6682, 0.6601, 0.0136], ["N", 0.8368, 0.9964, 0.0146], ["N", 0.6618, 0.1632, 0.015], ["N", 0.8347, 0.4988, 0.0137], ["N", 0.9983, 0.8319, 0.0129], ["N", 0.9923, 0.3263, 0.0135], ["Ga", 0.1675, 0.6651, 0.0576], ["Ga", 0.3346, 0.003, 0.0584], ["Ga", 0.1667, 0.1665, 0.0559], ["Ga", 0.334, 0.5, 0.0554], ["Ga", 0.5014, 0.8342, 0.0569], ["Ga", 0.5001, 0.3333, 0.0555], ["Ga", 0.6663, 0.665, 0.0562], ["Ga", 0.834, 0.9998, 0.0568], ["Ga", 0.6667, 0.1669, 0.057], ["Ga", 0.8329, 0.4998, 0.0563], ["Ga", 0.9972, 0.8333, 0.0569], ["Ga", 0.9989, 0.3316, 0.0563], ["N", 0.0, 0.5, 0.0707], ["N", 0.1667, 0.8333, 0.0707], ["N", 0.0, 0.0, 0.0707], ["N", 0.1667, 0.3333, 0.0707], ["N", 0.3333, 0.6667, 0.0707], ["N", 0.3333, 0.1667, 0.0707], ["N", 0.5, 0.5, 0.0707], ["N", 0.6667, 0.8333, 0.0707], ["N", 0.5, 0.0, 0.0707], ["N", 0.6667, 0.3333, 0.0707], ["N", 0.8333, 0.6667, 0.0707], ["N", 0.8333, 0.1667, 0.0707], ["Ga", 0.0, 0.5, 0.1134], ["Ga", 0.1667, 0.8333, 0.1134], ["Ga", 0.0, 0.0, 0.1134], ["Ga", 0.1667, 0.3333, 0.1134], ["Ga", 0.3333, 0.6667, 0.1134], ["Ga", 0.3333, 0.1667, 0.1134], ["Ga", 0.5, 0.5, 0.1134], ["Ga", 0.6667, 0.8333, 0.1134], ["Ga", 0.5, 0.0, 0.1134], ["Ga", 0.6667, 0.3333, 0.1134], ["Ga", 0.8333, 0.6667, 0.1134], ["Ga", 0.8333, 0.1667, 0.1134], ["N", 0.1667, 0.6667, 0.1274], ["N", 0.3333, 1.0, 0.1274], ["N", 0.1667, 0.1667, 0.1274], ["N", 0.3333, 0.5, 0.1274], ["N", 0.5, 0.8333, 0.1274], ["N", 0.5, 0.3333, 0.1274], ["N", 0.6667, 0.6667, 0.1274], ["N", 0.8333, 1.0, 0.1274], ["N", 0.6667, 0.1667, 0.1274], ["N", 0.8333, 0.5, 0.1274], ["N", 0.0, 0.8333, 0.1274], ["N", 1.0, 0.3333, 0.1274], ["Ga", 0.1667, 0.6667, 0.1701], ["Ga", 0.3333, 1.0, 0.1701], ["Ga", 0.1667, 0.1667, 0.1701], ["Ga", 0.3333, 0.5, 0.1701], ["Ga", 0.5, 0.8333, 0.1701], ["Ga", 0.5, 0.3333, 0.1701], ["Ga", 0.6667, 0.6667, 0.1701], ["Ga", 0.8333, 1.0, 0.1701], ["Ga", 0.6667, 0.1667, 0.1701], ["Ga", 0.8333, 0.5, 0.1701], ["Ga", 0.0, 0.8333, 0.1701], ["Ga", 1.0, 0.3333, 0.1701], ["N", 0.0, 0.5, 0.1841], ["N", 0.1667, 0.8333, 0.1841], ["N", 0.0, 0.0, 0.1841], ["N", 0.1667, 0.3333, 0.1841], ["N", 0.3333, 0.6667, 0.1841], ["N", 0.3333, 0.1667, 0.1841], ["N", 0.5, 0.5, 0.1841], ["N", 0.6667, 0.8333, 0.1841], ["N", 0.5, 0.0, 0.1841], ["N", 0.6667, 0.3333, 0.1841], ["N", 0.8333, 0.6667, 0.1841], ["N", 0.8333, 0.1667, 0.1841], ["Ga", 0.0, 0.5, 0.2268], ["Ga", 0.1667, 0.8333, 0.2268], ["Ga", 0.0, 0.0, 0.2268], ["Ga", 0.1667, 0.3333, 0.2268], ["Ga", 0.3333, 0.6667, 0.2268], ["Ga", 0.3333, 0.1667, 0.2268], ["Ga", 0.5, 0.5, 0.2268], ["Ga", 0.6667, 0.8333, 0.2268], ["Ga", 0.5, 0.0, 0.2268], ["Ga", 0.6667, 0.3333, 0.2268], ["Ga", 0.8333, 0.6667, 0.2268], ["Ga", 0.8333, 0.1667, 0.2268], ["N", 0.1667, 0.6667, 0.2408], ["N", 0.3333, 1.0, 0.2408], ["N", 0.1667, 0.1667, 0.2408], ["N", 0.3333, 0.5, 0.2408], ["N", 0.5, 0.8333, 0.2408], ["N", 0.5, 0.3333, 0.2408], ["N", 0.6667, 0.6667, 0.2408], ["N", 0.8333, 1.0, 0.2408], ["N", 0.6667, 0.1667, 0.2408], ["N", 0.8333, 0.5, 0.2408], ["N", 0.0, 0.8333, 0.2408], ["N", 1.0, 0.3333, 0.2408], ["H", 0.3333, 1.0, 0.2631], ["H", 0.1667, 0.1667, 0.2631], ["H", 0.3333, 0.5, 0.2631], ["H", 0.5, 0.8333, 0.2631], ["H", 0.6667, 0.6667, 0.2631], ["H", 0.6667, 0.1667, 0.2631], ["H", 0.8333, 0.5, 0.2631], ["H", 0.0, 0.8333, 0.2631], ["H", 1.0, 0.3333, 0.2631], ["O", 0.2584, 0.3668, 0.726], ["N", 0.092, 0.0247, 0.8291], ["Tb", 0.0921, 0.9056, 0.8748], ["Tb", 0.5609, 0.3119, 0.677], ["O", 0.8983, 0.919, 0.7666], ["Tb", 0.4056, 0.8249, 0.8777], ["O", 0.2025, 0.8691, 0.9187], ["Tb", 0.0182, 0.2291, 0.7388], ["O", 0.0453, 0.2613, 0.686], ["O", 0.9882, 0.2608, 0.9032], ["Tb", 0.9181, 0.0318, 0.6795], ["Tb", 0.323, 0.2267, 0.7484], ["O", 0.8427, 0.1717, 0.7733], ["O", 0.8247, 0.6669, 0.652], ["O", 0.2798, 0.3844, 0.9019], ["O", 0.0247, 0.5078, 0.9612], ["O", 0.778, 0.0352, 0.7149], ["O", 0.7418, 0.3689, 0.6496], ["O", 0.0431, 0.9703, 0.6532], ["Tb", 0.8424, 0.5385, 0.8639], ["O", 0.955, 0.2012, 0.8357], ["N", 0.5957, 0.0153, 0.8496], ["O", 0.0086, 0.4896, 0.8485], ["O", 0.6204, 0.7058, 0.7309], ["O", 0.4785, 0.4383, 0.769], ["Tb", 0.6927, 0.5634, 0.7498], ["O", 0.8627, 0.4517, 0.9078], ["Tb", 0.5832, 0.3506, 0.802], ["Tb", 0.1643, 0.6781, 0.8232], ["Tb", 0.7006, 0.9065, 0.7547], ["O", 0.2688, 0.892, 0.8521], ["O", 0.2642, 0.1177, 0.8982], ["O", 0.6426, 0.4851, 0.7068], ["Tb", 0.5816, 0.9239, 0.9428], ["O", 0.2997, 0.849, 0.7916], ["O", 0.9848, 0.729, 0.8385], ["O", 0.7537, 0.4002, 0.7693], ["Tb", 0.243, 0.68, 0.6849], ["Tb", 0.8764, 0.8027, 0.8096], ["O", 0.6181, 0.8602, 0.9002], ["O", 0.1319, 0.8532, 0.7099], ["Tb", 0.3416, 0.9165, 0.744], ["Tb", 0.8922, 0.3352, 0.809], ["O", 0.448, 0.1595, 0.777], ["Tb", 0.1357, 0.4295, 0.8746], ["Ta", 0.3533, 0.0387, 0.9331], ["O", 0.3945, 0.6052, 0.6924], ["N", 0.7082, 0.8402, 0.8254], ["Tb", 0.8886, 0.3106, 0.9382], ["Tb", 0.7727, 0.9843, 0.8634], ["Tb", 0.3809, 0.3086, 0.8744], ["Tb", 0.0496, 0.6485, 0.9262], ["Tb", 0.3892, 0.5838, 0.742], ["Tb", 0.8422, 0.8337, 0.9304], ["Tb", 0.1129, 0.1678, 0.9243], ["Tb", 0.2721, 0.3838, 0.677], ["Tb", 0.633, 0.6623, 0.6832], ["O", 0.3314, 0.2138, 0.6547], ["Tb", 0.2841, 0.012, 0.675], ["N", 0.1479, 0.7902, 0.6526], ["Tb", 0.2878, 0.023, 0.8118], ["O", 0.9287, 0.3589, 0.7272], ["O", 0.5542, 0.9849, 0.7583], ["O", 0.6868, 0.8212, 0.9613], ["O", 0.0637, 0.513, 0.7882], ["O", 0.8499, 0.6596, 0.9569], ["O", 0.6952, 0.5819, 0.8094], ["O", 0.4369, 0.2114, 0.8376], ["O", 0.3851, 0.7143, 0.9602], ["O", 0.9283, 0.704, 0.7557], ["O", 0.2181, 0.6115, 0.9042], ["Ta", 0.0183, 0.8984, 0.7388], ["O", 0.6035, 0.4126, 0.8861], ["O", 0.1486, 0.3314, 0.9588], ["O", 0.0013, 0.9955, 0.9574], ["O", 0.6793, 0.8547, 0.6572], ["O", 0.2371, 0.6684, 0.7341], ["O", 0.8823, 0.8122, 0.7021], ["O", 0.3972, 0.8922, 0.6966], ["O", 0.9173, 0.7148, 0.8986], ["O", 0.5003, 0.4872, 0.6537], ["O", 0.1819, 0.9818, 0.7624], ["O", 0.4874, 0.069, 0.6504], ["Tb", 0.0128, 0.5624, 0.7465], ["O", 0.7308, 0.3461, 0.8345], ["Tb", 0.6111, 0.0084, 0.6792], ["Tb", 0.5103, 0.8946, 0.809], ["N", 0.1754, 0.5023, 0.643], ["O", 0.3119, 0.1605, 0.9568], ["O", 0.8156, 0.1422, 0.6525], ["O", 0.1481, 0.229, 0.7793], ["O", 0.9889, 0.5833, 0.6924], ["Tb", 0.5206, 0.6282, 0.8182], ["Ta", 0.9852, 0.74, 0.6761], ["Ta", 0.1089, 0.1967, 0.8194], ["O", 0.2577, 0.3487, 0.8398], ["O", 0.9529, 0.9849, 0.8946], ["O", 0.5075, 0.4968, 0.9557], ["O", 0.5026, 0.065, 0.9073], ["N", 0.3666, 0.69, 0.8394], ["N", 0.4285, 0.9849, 0.9632], ["Tb", 0.5871, 0.1888, 0.8662], ["O", 0.6772, 0.2156, 0.6983], ["Tb", 0.3236, 0.5197, 0.9393], ["O", 0.5003, 0.7239, 0.7797], ["Tb", 0.7009, 0.2089, 0.7452], ["Tb", 0.893, 0.3427, 0.6789], ["Tb", 0.678, 0.4715, 0.9327], ["O", 0.3942, 0.1512, 0.7121], ["O", 0.0698, 0.0723, 0.7198], ["O", 0.7765, 0.1122, 0.9608], ["O", 0.6928, 0.326, 0.9591]]}, "structure_after_r2scan": {"lattice_angstrom": [[9.567, 5.524, 0.0], [-9.567, 5.524, 0.0], [0.0, 0.0, 45.799]], "sites_fractional": [["Ga", 0.0185, 0.5033, 0.6121], ["Ga", 0.1634, 0.8271, 0.612], ["Ga", 0.0106, 0.9964, 0.6135], ["Ga", 0.1657, 0.3514, 0.6117], ["Ga", 0.3195, 0.6486, 0.6132], ["Ga", 0.3357, 0.1789, 0.614], ["Ga", 0.5056, 0.4982, 0.6134], ["Ga", 0.6682, 0.8354, 0.6158], ["Ga", 0.4945, 0.0094, 0.6127], ["Ga", 0.6845, 0.3376, 0.6115], ["Ga", 0.8342, 0.6658, 0.6112], ["Ga", 0.8289, 0.1587, 0.6125], ["N", 0.1719, 0.6699, 0.5961], ["N", 0.3252, 0.004, 0.5992], ["N", 0.1668, 0.1766, 0.6003], ["N", 0.343, 0.4996, 0.597], ["N", 0.4945, 0.8321, 0.603], ["N", 0.5106, 0.3344, 0.5993], ["N", 0.6672, 0.6692, 0.5996], ["N", 0.8381, 0.9953, 0.6], ["N", 0.6671, 0.1633, 0.5975], ["N", 0.8483, 0.507, 0.5981], ["N", 0.0005, 0.8307, 0.5974], ["N", 0.9914, 0.3269, 0.5975], ["Ga", 0.1671, 0.6672, 0.5547], ["Ga", 0.3318, 0.0006, 0.5564], ["Ga", 0.1665, 0.1682, 0.5568], ["Ga", 0.3351, 0.5002, 0.5552], ["Ga", 0.4989, 0.8328, 0.5577], ["Ga", 0.5013, 0.3334, 0.5565], ["Ga", 0.6662, 0.6672, 0.5566], ["Ga", 0.8341, 0.9989, 0.5569], ["Ga", 0.6669, 0.1663, 0.5556], ["Ga", 0.836, 0.5014, 0.5558], ["Ga", 0.0001, 0.833, 0.5556], ["Ga", 0.9982, 0.3322, 0.5553], ["N", 0.0, 0.5, 0.5419], ["N", 0.1667, 0.8333, 0.5419], ["N", 0.0, 0.0, 0.5419], ["N", 0.1667, 0.3333, 0.5419], ["N", 0.3333, 0.6667, 0.5419], ["N", 0.3333, 0.1667, 0.5419], ["N", 0.5, 0.5, 0.5419], ["N", 0.6667, 0.8333, 0.5419], ["N", 0.5, 0.0, 0.5419], ["N", 0.6667, 0.3333, 0.5419], ["N", 0.8333, 0.6667, 0.5419], ["N", 0.8333, 0.1667, 0.5419], ["Ga", 0.0, 0.5, 0.4992], ["Ga", 0.1667, 0.8333, 0.4992], ["Ga", 0.0, 0.0, 0.4992], ["Ga", 0.1667, 0.3333, 0.4992], ["Ga", 0.3333, 0.6667, 0.4992], ["Ga", 0.3333, 0.1667, 0.4992], ["Ga", 0.5, 0.5, 0.4992], ["Ga", 0.6667, 0.8333, 0.4992], ["Ga", 0.5, 0.0, 0.4992], ["Ga", 0.6667, 0.3333, 0.4992], ["Ga", 0.8333, 0.6667, 0.4992], ["Ga", 0.8333, 0.1667, 0.4992], ["N", 0.1667, 0.6667, 0.4852], ["N", 0.3333, 1.0, 0.4852], ["N", 0.1667, 0.1667, 0.4852], ["N", 0.3333, 0.5, 0.4852], ["N", 0.5, 0.8333, 0.4852], ["N", 0.5, 0.3333, 0.4852], ["N", 0.6667, 0.6667, 0.4852], ["N", 0.8333, 1.0, 0.4852], ["N", 0.6667, 0.1667, 0.4852], ["N", 0.8333, 0.5, 0.4852], ["N", 0.0, 0.8333, 0.4852], ["N", 1.0, 0.3333, 0.4852], ["Ga", 0.1667, 0.6667, 0.4425], ["Ga", 0.3333, 1.0, 0.4425], ["Ga", 0.1667, 0.1667, 0.4425], ["Ga", 0.3333, 0.5, 0.4425], ["Ga", 0.5, 0.8333, 0.4425], ["Ga", 0.5, 0.3333, 0.4425], ["Ga", 0.6667, 0.6667, 0.4425], ["Ga", 0.8333, 1.0, 0.4425], ["Ga", 0.6667, 0.1667, 0.4425], ["Ga", 0.8333, 0.5, 0.4425], ["Ga", 0.0, 0.8333, 0.4425], ["Ga", 1.0, 0.3333, 0.4425], ["N", 0.0, 0.5, 0.4285], ["N", 0.1667, 0.8333, 0.4285], ["N", 0.0, 0.0, 0.4285], ["N", 0.1667, 0.3333, 0.4285], ["N", 0.3333, 0.6667, 0.4285], ["N", 0.3333, 0.1667, 0.4285], ["N", 0.5, 0.5, 0.4285], ["N", 0.6667, 0.8333, 0.4285], ["N", 0.5, 0.0, 0.4285], ["N", 0.6667, 0.3333, 0.4285], ["N", 0.8333, 0.6667, 0.4285], ["N", 0.8333, 0.1667, 0.4285], ["Ga", 0.0, 0.5, 0.3858], ["Ga", 0.1667, 0.8333, 0.3858], ["Ga", 0.0, 0.0, 0.3858], ["Ga", 0.1667, 0.3333, 0.3858], ["Ga", 0.3333, 0.6667, 0.3858], ["Ga", 0.3333, 0.1667, 0.3858], ["Ga", 0.5, 0.5, 0.3858], ["Ga", 0.6667, 0.8333, 0.3858], ["Ga", 0.5, 0.0, 0.3858], ["Ga", 0.6667, 0.3333, 0.3858], ["Ga", 0.8333, 0.6667, 0.3858], ["Ga", 0.8333, 0.1667, 0.3858], ["N", 0.1667, 0.6667, 0.3718], ["N", 0.3333, 1.0, 0.3718], ["N", 0.1667, 0.1667, 0.3718], ["N", 0.3333, 0.5, 0.3718], ["N", 0.5, 0.8333, 0.3718], ["N", 0.5, 0.3333, 0.3718], ["N", 0.6667, 0.6667, 0.3718], ["N", 0.8333, 1.0, 0.3718], ["N", 0.6667, 0.1667, 0.3718], ["N", 0.8333, 0.5, 0.3718], ["N", 0.0, 0.8333, 0.3718], ["N", 1.0, 0.3333, 0.3718], ["H", 0.3333, 1.0, 0.3495], ["H", 0.1667, 0.1667, 0.3495], ["H", 0.3333, 0.5, 0.3495], ["H", 0.5, 0.8333, 0.3495], ["H", 0.6667, 0.6667, 0.3495], ["H", 0.6667, 0.1667, 0.3495], ["H", 0.8333, 0.5, 0.3495], ["H", 0.0, 0.8333, 0.3495], ["H", 1.0, 0.3333, 0.3495], ["Ga", 0.0009, 0.5004, 0.0011], ["Ga", 0.1699, 0.8376, 0.0068], ["Ga", 0.9983, 0.0003, 0.9976], ["Ga", 0.158, 0.33, 0.9995], ["Ga", 0.3435, 0.6792, 0.9993], ["Ga", 0.3291, 0.1687, 0.9982], ["Ga", 0.5007, 0.4993, 0.9968], ["Ga", 0.6702, 0.829, 0.0011], ["Ga", 0.4898, 0.0017, 0.0022], ["Ga", 0.6669, 0.3293, 0.9993], ["Ga", 0.8328, 0.6628, 0.9975], ["Ga", 0.8185, 0.1515, 0.0009], ["N", 0.1711, 0.6697, 0.0141], ["N", 0.3274, 0.0071, 0.0169], ["N", 0.1632, 0.1665, 0.0132], ["N", 0.3317, 0.5013, 0.0117], ["N", 0.5065, 0.8404, 0.015], ["N", 0.4988, 0.3323, 0.0123], ["N", 0.6667, 0.6601, 0.0137], ["N", 0.8352, 0.9964, 0.0149], ["N", 0.6602, 0.164, 0.0153], ["N", 0.8333, 0.4996, 0.0138], ["N", 0.998, 0.8319, 0.0127], ["N", 0.9901, 0.3266, 0.0137], ["Ga", 0.1677, 0.6658, 0.0573], ["Ga", 0.3341, 0.0028, 0.0585], ["Ga", 0.1663, 0.1663, 0.0559], ["Ga", 0.3338, 0.5, 0.0553], ["Ga", 0.5014, 0.8344, 0.0569], ["Ga", 0.4998, 0.3334, 0.0555], ["Ga", 0.6663, 0.6648, 0.0561], ["Ga", 0.8339, 0.9997, 0.0568], ["Ga", 0.6663, 0.1671, 0.0571], ["Ga", 0.8326, 0.5, 0.0562], ["Ga", 0.9975, 0.8332, 0.0565], ["Ga", 0.9985, 0.3316, 0.0563], ["N", 0.0, 0.5, 0.0707], ["N", 0.1667, 0.8333, 0.0707], ["N", 0.0, 0.0, 0.0707], ["N", 0.1667, 0.3333, 0.0707], ["N", 0.3333, 0.6667, 0.0707], ["N", 0.3333, 0.1667, 0.0707], ["N", 0.5, 0.5, 0.0707], ["N", 0.6667, 0.8333, 0.0707], ["N", 0.5, 0.0, 0.0707], ["N", 0.6667, 0.3333, 0.0707], ["N", 0.8333, 0.6667, 0.0707], ["N", 0.8333, 0.1667, 0.0707], ["Ga", 0.0, 0.5, 0.1134], ["Ga", 0.1667, 0.8333, 0.1134], ["Ga", 0.0, 0.0, 0.1134], ["Ga", 0.1667, 0.3333, 0.1134], ["Ga", 0.3333, 0.6667, 0.1134], ["Ga", 0.3333, 0.1667, 0.1134], ["Ga", 0.5, 0.5, 0.1134], ["Ga", 0.6667, 0.8333, 0.1134], ["Ga", 0.5, 0.0, 0.1134], ["Ga", 0.6667, 0.3333, 0.1134], ["Ga", 0.8333, 0.6667, 0.1134], ["Ga", 0.8333, 0.1667, 0.1134], ["N", 0.1667, 0.6667, 0.1274], ["N", 0.3333, 1.0, 0.1274], ["N", 0.1667, 0.1667, 0.1274], ["N", 0.3333, 0.5, 0.1274], ["N", 0.5, 0.8333, 0.1274], ["N", 0.5, 0.3333, 0.1274], ["N", 0.6667, 0.6667, 0.1274], ["N", 0.8333, 1.0, 0.1274], ["N", 0.6667, 0.1667, 0.1274], ["N", 0.8333, 0.5, 0.1274], ["N", 0.0, 0.8333, 0.1274], ["N", 1.0, 0.3333, 0.1274], ["Ga", 0.1667, 0.6667, 0.1701], ["Ga", 0.3333, 1.0, 0.1701], ["Ga", 0.1667, 0.1667, 0.1701], ["Ga", 0.3333, 0.5, 0.1701], ["Ga", 0.5, 0.8333, 0.1701], ["Ga", 0.5, 0.3333, 0.1701], ["Ga", 0.6667, 0.6667, 0.1701], ["Ga", 0.8333, 1.0, 0.1701], ["Ga", 0.6667, 0.1667, 0.1701], ["Ga", 0.8333, 0.5, 0.1701], ["Ga", 0.0, 0.8333, 0.1701], ["Ga", 1.0, 0.3333, 0.1701], ["N", 0.0, 0.5, 0.1841], ["N", 0.1667, 0.8333, 0.1841], ["N", 0.0, 0.0, 0.1841], ["N", 0.1667, 0.3333, 0.1841], ["N", 0.3333, 0.6667, 0.1841], ["N", 0.3333, 0.1667, 0.1841], ["N", 0.5, 0.5, 0.1841], ["N", 0.6667, 0.8333, 0.1841], ["N", 0.5, 0.0, 0.1841], ["N", 0.6667, 0.3333, 0.1841], ["N", 0.8333, 0.6667, 0.1841], ["N", 0.8333, 0.1667, 0.1841], ["Ga", 0.0, 0.5, 0.2268], ["Ga", 0.1667, 0.8333, 0.2268], ["Ga", 0.0, 0.0, 0.2268], ["Ga", 0.1667, 0.3333, 0.2268], ["Ga", 0.3333, 0.6667, 0.2268], ["Ga", 0.3333, 0.1667, 0.2268], ["Ga", 0.5, 0.5, 0.2268], ["Ga", 0.6667, 0.8333, 0.2268], ["Ga", 0.5, 0.0, 0.2268], ["Ga", 0.6667, 0.3333, 0.2268], ["Ga", 0.8333, 0.6667, 0.2268], ["Ga", 0.8333, 0.1667, 0.2268], ["N", 0.1667, 0.6667, 0.2408], ["N", 0.3333, 1.0, 0.2408], ["N", 0.1667, 0.1667, 0.2408], ["N", 0.3333, 0.5, 0.2408], ["N", 0.5, 0.8333, 0.2408], ["N", 0.5, 0.3333, 0.2408], ["N", 0.6667, 0.6667, 0.2408], ["N", 0.8333, 1.0, 0.2408], ["N", 0.6667, 0.1667, 0.2408], ["N", 0.8333, 0.5, 0.2408], ["N", 0.0, 0.8333, 0.2408], ["N", 1.0, 0.3333, 0.2408], ["H", 0.3333, 1.0, 0.2631], ["H", 0.1667, 0.1667, 0.2631], ["H", 0.3333, 0.5, 0.2631], ["H", 0.5, 0.8333, 0.2631], ["H", 0.6667, 0.6667, 0.2631], ["H", 0.6667, 0.1667, 0.2631], ["H", 0.8333, 0.5, 0.2631], ["H", 0.0, 0.8333, 0.2631], ["H", 1.0, 0.3333, 0.2631], ["O", 0.2587, 0.3628, 0.726], ["N", 0.0906, 0.0268, 0.8296], ["Tb", 0.0915, 0.9044, 0.8753], ["Tb", 0.5577, 0.3051, 0.6769], ["O", 0.9109, 0.9373, 0.7656], ["Tb", 0.412, 0.8238, 0.878], ["O", 0.1901, 0.8691, 0.9201], ["Tb", 0.0099, 0.2165, 0.7395], ["O", 0.0434, 0.2584, 0.6861], ["O", 0.9799, 0.2532, 0.9042], ["Tb", 0.9163, 0.0283, 0.6791], ["Tb", 0.3225, 0.2235, 0.7488], ["O", 0.8352, 0.1649, 0.7745], ["O", 0.8227, 0.6649, 0.6521], ["O", 0.272, 0.3795, 0.9021], ["O", 0.0216, 0.5087, 0.9615], ["O", 0.7835, 0.0341, 0.7162], ["O", 0.7412, 0.3651, 0.6496], ["O", 0.0441, 0.9681, 0.6529], ["Tb", 0.8344, 0.5402, 0.8625], ["O", 0.9531, 0.2023, 0.8369], ["N", 0.5965, 0.0123, 0.851], ["O", 0.0028, 0.4894, 0.8488], ["O", 0.6208, 0.7038, 0.7318], ["O", 0.4805, 0.4402, 0.7708], ["Tb", 0.6912, 0.561, 0.75], ["O", 0.8531, 0.446, 0.9075], ["Tb", 0.5819, 0.3501, 0.8037], ["Tb", 0.1667, 0.6771, 0.8244], ["Tb", 0.6993, 0.9037, 0.7573], ["O", 0.2736, 0.8918, 0.853], ["O", 0.2713, 0.1202, 0.8988], ["O", 0.6373, 0.4778, 0.7075], ["Tb", 0.577, 0.9228, 0.9428], ["O", 0.2957, 0.8447, 0.7917], ["O", 0.9917, 0.7348, 0.8384], ["O", 0.7574, 0.402, 0.7711], ["Tb", 0.2375, 0.6718, 0.6854], ["Tb", 0.8839, 0.8038, 0.8078], ["O", 0.6326, 0.8584, 0.9008], ["O", 0.128, 0.8442, 0.7103], ["Tb", 0.3374, 0.9116, 0.7439], ["Tb", 0.8886, 0.3336, 0.8096], ["O", 0.4527, 0.1584, 0.7775], ["Tb", 0.1215, 0.4176, 0.875], ["Ta", 0.347, 0.0345, 0.9337], ["O", 0.3956, 0.6027, 0.6927], ["N", 0.712, 0.8483, 0.8208], ["Tb", 0.8834, 0.3088, 0.939], ["Tb", 0.7786, 0.9853, 0.8619], ["Tb", 0.3788, 0.3102, 0.8739], ["Tb", 0.0415, 0.6446, 0.9256], ["Tb", 0.3862, 0.581, 0.7423], ["Tb", 0.8318, 0.8334, 0.9289], ["Tb", 0.1119, 0.1644, 0.925], ["Tb", 0.2713, 0.3783, 0.6775], ["Tb", 0.6317, 0.6599, 0.6837], ["O", 0.3318, 0.21, 0.6545], ["Tb", 0.2806, 0.0062, 0.675], ["N", 0.1435, 0.7824, 0.6526], ["Tb", 0.2856, 0.0199, 0.8121], ["O", 0.9264, 0.3551, 0.7286], ["O", 0.5511, 0.981, 0.7573], ["O", 0.6813, 0.8197, 0.9618], ["O", 0.066, 0.5105, 0.789], ["O", 0.8441, 0.6593, 0.9567], ["O", 0.702, 0.5815, 0.8143], ["O", 0.4353, 0.2052, 0.8384], ["O", 0.3832, 0.7145, 0.9603], ["O", 0.9252, 0.7084, 0.7585], ["O", 0.2085, 0.6048, 0.9044], ["Ta", 0.0188, 0.8998, 0.7383], ["O", 0.5996, 0.4172, 0.8857], ["O", 0.1409, 0.3282, 0.9594], ["O", 0.993, 0.9927, 0.9575], ["O", 0.6797, 0.8521, 0.6571], ["O", 0.2334, 0.6636, 0.7344], ["O", 0.8809, 0.8073, 0.7026], ["O", 0.3917, 0.8853, 0.6961], ["O", 0.9088, 0.7122, 0.898], ["O", 0.5009, 0.4845, 0.6537], ["O", 0.183, 0.9818, 0.7623], ["O", 0.4872, 0.0643, 0.6508], ["Tb", 0.0093, 0.5599, 0.7482], ["O", 0.7266, 0.339, 0.8356], ["Tb", 0.6088, 0.0017, 0.6805], ["Tb", 0.5108, 0.8966, 0.8094], ["N", 0.1756, 0.4983, 0.643], ["O", 0.3065, 0.1573, 0.9575], ["O", 0.8131, 0.1377, 0.6526], ["O", 0.1472, 0.2276, 0.7793], ["O", 0.983, 0.5766, 0.6928], ["Tb", 0.5235, 0.6299, 0.8178], ["Ta", 0.9825, 0.734, 0.6765], ["Ta", 0.1045, 0.1963, 0.8192], ["O", 0.2518, 0.3467, 0.8397], ["O", 0.9578, 0.9883, 0.8945], ["O", 0.5005, 0.4939, 0.9561], ["O", 0.4982, 0.054, 0.9088], ["N", 0.3744, 0.6944, 0.8394], ["N", 0.4185, 0.9792, 0.9642], ["Tb", 0.5846, 0.185, 0.8681], ["O", 0.676, 0.2105, 0.6988], ["Tb", 0.3145, 0.5163, 0.9396], ["O", 0.4954, 0.7221, 0.7797], ["Tb", 0.6948, 0.2062, 0.7464], ["Tb", 0.8908, 0.338, 0.6799], ["Tb", 0.673, 0.4724, 0.9324], ["O", 0.394, 0.1434, 0.7126], ["O", 0.0783, 0.0715, 0.718], ["O", 0.7681, 0.1098, 0.9618], ["O", 0.6866, 0.325, 0.9594]]}, "definitions": "The barrier for holes is the channel's valence edge less the insulator's, and that for electrons is the insulator's conduction edge less the channel's. By our own rule, the glass's valence edge passes over one filled level for every 20 anions, which in oxides usually puts it 0.2 to 0.7 eV under the highest, and with nitrogen can put it further. Its conduction edge passes over up to as many empty levels that are spread over fewer than ten atoms.", "run_times": ["r²SCAN and HSE06 on the channel's crystal in our DFT code (4 atoms): 11 s on 16 vCPUs (Intel Xeon).", "melt, quench and vibrations of the glass with PET-MAD, 6 runs (101 atoms): 936 to 1,481 s each on 4 vCPUs (AMD EPYC, Intel Xeon).", "r²SCAN relaxation of the glass in our DFT code, 6 runs (101 atoms): 205 to 539 s each on 16 vCPUs (AMD EPYC, Intel Xeon).", "levels of the glass in our DFT code, once with HSE06 and twice with dielectric-dependent PBE0, 6 runs (101 atoms): 246 to 624 s each on 16 vCPUs (AMD EPYC, Intel Xeon).", "melt and quench of the insulator on the channel with PET-MAD, 10 runs (280 atoms): 684 to 1,571 s each on 16 vCPUs (AMD EPYC, Intel Xeon).", "r²SCAN relaxation of the stack in our DFT code, 10 runs (370 atoms): 398 to 1,507 s each on 16 vCPUs (AMD EPYC, Intel Xeon)."]}